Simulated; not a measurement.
{"material": "amorphous Sb₅₆Te₂₉Se₁₅", "family": "selector and phase-change alloys", "design": {"base": "Sb", "second": "Te", "second_percent": 29, "third": "Se", "third_percent": 15, "fourth": null, "fourth_percent": 0}, "nominal_atomic_percent": {"Sb": 56.0, "Se": 15.0, "Te": 29.0}, "method": "One cell of this glass, which learned potentials quenched from the melt and DFT then relaxed. One cell's values scatter about the glass's. The melts were cooled under a load, which was chosen to bring six trial glasses near their measured densities. So fast a quench leaves more disorder than a real glass has, and the composition may really crystallise or unmix. VASP then calculated the cells in r²SCAN+rVV10 at one k-point, without spin. A cell counts as relaxed if no force is over 0.15 eV/Å. A learned potential proposes how the ions follow a strain or a field, and directions in which it slides are pinned. That can leave one cell's modulus a fifth too high. The moduli are Voigt's averages, an upper bound. Neighbours are counted within 0.4 Å of the sum of their covalent radii but not across four-membered rings, and their means are over the atoms. The mean bond length averages each kind of bond's median. The formation energy is from the elements' crystals and molecules, whose runs had their own cutoff and k-meshes, with no correction. The electrons' responses are plain r²SCAN's. The spectrum is of independent electrons on a finer mesh, with the empty bands raised by HSE06's shift. Tauc's line is fitted where α is 100,000 to 400,000 per cm. The index is at 1550 nm, from that spectrum alone. The index leaves out the defects' absorption, below the Tauc gap or under 0.25 eV in r²SCAN. A nearly gapless cell's index can be a fifth from the others'.", "check_against_measurements": {"summary": "Against measurements on chalcogenide films and glasses, this method's mean error, and its root-mean-square error in a change, were: density 3% low and 4% (32 cases, and 1 with no value); Young's modulus 14% low and 20% (32 cases); index 7% high and 11% (18 cases); dielectric constant κ 4% high and 24% (8 cases, and 2 with no value); Tauc gap 22% low and 29% (27 cases). Over amorphous materials of all sorts, they were 1% high and 2% for 50 bond lengths, and 1% high and 13% for 53 coordination numbers. Between like materials the Tauc gap did no better than predicting no change. There were too few cases to judge dielectric constant κ. No formation energy or thermal conductivity was compared.", "properties": {"density": {"bar": "met", "least_change_taken_as_resolved": "10%"}, "Young's modulus": {"bar": "missed, with an error in a change of 20%, against a bar of 13% and 44% for predicting no change", "least_change_taken_as_resolved": "22%"}, "refractive index": {"bar": "missed, with an error in a change of 11%, against a bar of 3.5% and 22% for predicting no change", "least_change_taken_as_resolved": "13%"}, "mean bond length": {"bar": "missed, with an error in a change of 2.7% among films, against a bar of 2% and 22% for predicting no change", "least_change_taken_as_resolved": "4%"}, "mean coordination number": {"bar": "missed, with an error in a change of 13% (15% among films), against a bar of 10% and 69% for predicting no change", "least_change_taken_as_resolved": "17%"}}, "failed": {"Tauc gap, between like materials": "an error in a change of 29%, against a bar of 9% and 24% for predicting no change"}}, "atoms_in_the_cell": {"Sb": 56, "Se": 15, "Te": 29}, "density_g_per_cm3": 5.819, "youngs_modulus_gpa": 20.55, "mean_coordination": 2.64, "mean_bond_length_angstrom": 2.837, "formation_energy_ev_per_atom": -0.011, "refractive_index": 4.939, "tauc_gap_ev": 0.628, "bulk_modulus_gpa": 16.074, "shear_modulus_gpa": 7.984, "hse06_gap_between_levels_at_gamma_ev": 0.737, "failures": ["It gave no response to a field. Its Born charges missed their sum rule by over 0.1 e an atom, as a stalled run's can, and it is left out."], "structure_from_the_learned_potential": {"cubic_cell_side_angstrom": 14.65, "positions_angstrom": {"Sb": [[3.75, 4.127, 0.269], [7.125, 3.82, 10.598], [10.282, 11.487, 7.28], [13.768, 3.314, 3.819], [7.648, 1.047, 9.959], [1.91, 8.514, 14.53], [14.038, 5.23, 11.154], [5.089, 13.703, 11.135], [0.306, 10.737, 11.606], [14.599, 4.88, 7.712], [11.228, 0.543, 1.122], [8.638, 1.8, 5.626], [10.556, 12.614, 9.959], [11.812, 12.152, 3.459], [5.926, 7.596, 3.575], [2.012, 12.349, 9.272], [4.318, 0.296, 0.188], [12.567, 4.621, 13.614], [10.834, 1.653, 11.403], [14.6, 4.26, 1.095], [11.788, 5.418, 4.118], [4.765, 9.395, 1.573], [7.992, 11.413, 10.637], [2.539, 2.377, 11.682], [7.735, 6.829, 13.5], [0.775, 14.358, 4.771], [0.856, 8.123, 9.736], [6.98, 12.812, 7.268], [13.975, 13.424, 11.951], [8.748, 0.03, 12.511], [13.312, 1.801, 13.101], [2.926, 3.805, 5.52], [1.576, 2.368, 7.629], [0.729, 12.89, 0.289], [10.497, 8.926, 1.536], [2.879, 10.328, 3.576], [5.778, 2.263, 6.158], [13.228, 8.333, 4.557], [4.449, 9.274, 7.486], [0.627, 5.481, 4.947], [7.183, 10.087, 4.324], [13.067, 10.902, 7.845], [13.306, 10.912, 0.701], [10.314, 6.102, 7.537], [5.173, 0.312, 8.135], [3.798, 6.013, 11.385], [8.565, 10.728, 13.403], [13.847, 8.789, 13.461], [9.623, 4.16, 12.158], [6.174, 6.332, 7.943], [4.922, 11.509, 5.765], [6.358, 1.379, 1.941], [2.895, 13.653, 6.77], [9.801, 4.05, 2.502], [9.057, 8.797, 9.913], [4.973, 0.271, 4.245]], "Se": [[4.839, 6.3, 13.877], [2.562, 14.279, 11.419], [6.536, 11.241, 2.041], [0.873, 9.336, 2.166], [11.421, 4.053, 6.481], [10.682, 1.758, 3.438], [13.333, 14.14, 2.439], [2.932, 8.484, 11.286], [5.531, 3.854, 2.139], [7.964, 4.006, 4.339], [1.718, 5.067, 12.65], [6.457, 9.142, 13.391], [4.513, 11.476, 9.907], [2.106, 6.142, 8.587], [8.006, 4.437, 8.139]], "Te": [[14.159, 11.173, 4.904], [2.336, 1.875, 3.574], [3.514, 7.723, 5.259], [9.386, 13.157, 1.525], [12.548, 7.026, 1.457], [7.689, 8.557, 7.089], [14.232, 2.437, 10.42], [7.712, 13.791, 4.677], [11.107, 13.698, 5.8], [8.392, 7.007, 1.682], [13.722, 1.474, 6.273], [10.439, 9.241, 4.405], [6.55, 7.464, 10.535], [2.503, 11.206, 13.452], [1.082, 1.84, 0.152], [1.603, 9.945, 7.612], [10.178, 1.353, 8.695], [5.242, 2.247, 12.831], [2.136, 5.882, 1.902], [12.85, 7.885, 7.368], [13.669, 13.714, 9.073], [8.623, 2.245, 14.281], [5.856, 12.829, 13.791], [11.977, 10.177, 10.453], [3.94, 3.153, 9.333], [10.12, 8.375, 12.784], [11.182, 5.875, 10.198], [2.709, 13.033, 2.338], [11.71, 12.658, 13.55]]}}, "structure_relaxed_by_dft": {"cubic_cell_side_angstrom": 14.948, "positions_angstrom": {"Sb": [[3.736, 4.352, 0.455], [7.314, 3.512, 10.617], [10.584, 11.547, 7.333], [14.127, 3.761, 3.914], [8.021, 0.759, 9.913], [1.771, 8.951, 14.726], [14.088, 5.737, 11.826], [5.212, 14.316, 11.358], [0.315, 11.154, 11.783], [14.882, 5.013, 8.073], [11.657, 0.447, 1.214], [8.766, 1.779, 5.704], [10.332, 12.485, 10.084], [12.075, 12.363, 3.61], [5.795, 7.798, 3.645], [2.039, 12.85, 9.405], [4.469, 0.528, 0.124], [12.268, 4.794, 13.976], [11.532, 1.071, 11.325], [0.007, 4.865, 1.371], [11.907, 5.551, 4.161], [4.689, 9.646, 1.656], [7.884, 11.084, 10.679], [3.126, 2.762, 11.803], [7.705, 6.837, 13.962], [0.921, 14.715, 5.072], [1.02, 8.515, 9.937], [7.21, 13.112, 7.103], [14.143, 13.774, 11.964], [9.192, 14.728, 12.473], [13.573, 2.198, 13.586], [2.903, 3.909, 5.714], [1.511, 2.567, 7.892], [0.62, 13.277, 0.372], [10.507, 9.021, 1.618], [2.749, 10.665, 3.562], [5.876, 2.232, 6.107], [13.444, 8.557, 4.702], [4.936, 9.504, 7.711], [0.683, 5.735, 5.347], [7.352, 10.163, 4.281], [13.338, 11.019, 8.127], [13.515, 11.244, 0.685], [10.687, 6.164, 7.529], [5.316, 0.205, 8.043], [3.392, 6.22, 11.959], [8.641, 10.665, 13.413], [14.019, 9.29, 13.611], [10.242, 3.575, 12.14], [6.297, 6.077, 8.057], [5.242, 11.536, 5.711], [6.547, 1.517, 1.893], [3.044, 13.776, 6.815], [10.136, 3.919, 2.504], [9.098, 8.486, 10.092], [5.196, 0.251, 4.129]], "Se": [[4.68, 6.557, 14.303], [2.714, 0.158, 11.629], [6.555, 11.407, 2.073], [0.765, 9.617, 2.151], [11.69, 4.068, 6.453], [11.114, 1.737, 3.508], [13.666, 14.318, 2.67], [3.08, 8.779, 11.545], [5.667, 3.971, 2.15], [8.165, 3.825, 4.228], [1.274, 5.845, 13.503], [6.513, 9.144, 13.665], [4.55, 12.138, 10.14], [2.097, 6.282, 8.986], [8.203, 4.258, 8.215]], "Te": [[14.403, 11.312, 5.201], [2.399, 1.942, 3.777], [3.735, 7.926, 5.664], [9.835, 13.323, 1.539], [12.736, 7.388, 1.465], [7.776, 8.364, 7.144], [14.512, 3.026, 10.993], [7.927, 14.138, 4.511], [11.289, 13.882, 5.917], [8.476, 7.021, 1.81], [14.206, 1.46, 6.595], [10.692, 9.396, 4.467], [6.585, 7.087, 10.692], [2.398, 11.638, 13.706], [0.731, 2.214, 0.503], [1.926, 10.362, 7.924], [10.539, 1.296, 8.693], [5.562, 2.56, 13.264], [2.436, 5.974, 2.413], [13.035, 7.968, 7.502], [13.829, 13.804, 9.071], [9.156, 1.916, 14.355], [5.94, 13.352, 13.994], [11.955, 10.222, 10.656], [4.549, 3.392, 9.42], [10.111, 8.223, 12.922], [11.31, 5.819, 10.253], [2.713, 13.282, 2.294], [12.01, 13.02, 13.806]]}}, "run_times": ["melt and quench on a learned NEP in LAMMPS, and an anneal on PET-MAD-S 1.6, 6 runs (100 atoms): 879 to 1,200 s each on 4 vCPUs (AMD EPYC, Intel Xeon).", "r²SCAN+rVV10 relaxation in VASP, 6 runs (100 atoms): 862 to 3,710 s each on 16 vCPUs (AMD EPYC, Intel Xeon).", "r²SCAN response to a field in VASP, with no result, 3 runs: 87 to 20,751 s each on 16 vCPUs (AMD EPYC).", "r²SCAN+rVV10 elastic constants in VASP, 6 runs (100 atoms): 989 to 1,546 s each on 16 vCPUs (AMD EPYC, Intel Xeon).", "HSE06 levels in VASP, 4 runs (100 atoms): 238 to 280 s each on 16 vCPUs (AMD EPYC).", "r²SCAN optical spectrum in VASP, 4 runs (100 atoms): 568 to 1,095 s each on 16 vCPUs (AMD EPYC).", "r²SCAN response to a field in VASP (100 atoms): 17,974 s on 16 vCPUs (AMD EPYC)."]}